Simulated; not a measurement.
{"formula": "Nb5Si3", "space_group": "I4/mcm", "property": "orbital make-up of the electronic states", "method": {"name": "r²SCAN, with Löwdin's projections of the states", "program": "our DFT code", "known_error": "In our tests on 61 crystals, our DFT code and VASP agreed within 0.05 eV on a centre and 1 point on a share nine times in ten, but another choice of orbitals often changes a share by 10 to 60% of itself, and typically moves a centre by 0.1 eV, or by 0.3 for an early metal's d and 0.7 for a metal's p."}, "notes": ["Our DFT code projects the states on free atoms' orbitals, made orthogonal by Löwdin's method, and our own script averages over energy, so counts and shares are approximate.", "A shell's centre is the mean energy of the middle 80% of its filled states, over all its element's atoms, and its marks are the means around their 10% and 90% points. Its count includes its share of the bonds, so a formally empty shell has one too.", "Energies are from the Fermi level, and states are counted down to −17 eV. A shell may have gaps between its marks, so its centre is a mean and needn't be a level. Weight in a distant band can pull a mark far out, and the centre too.", "Densities of states are of both spins, and are converged to about 5%, except beside narrow peaks and in dips. Those at the Fermi level are averaged over about 0.1 eV, so beside a steep edge they take in its tail.", "The rest of the states lies in shells that aren't named, such as most elements' outer s, or in no orbital, as between the atoms. Most metals' empty p shells aren't projected on, so their neighbours' counts and shares take in part of that weight."], "caution": "The crystal's structure or ground state is in some doubt; see the notes after the results.", "values": {"filled_shells": {"Nb 4d": {"electrons_per_atom": 4.3, "centre_eV": -2.61, "lower_mark_eV": -6.0, "upper_mark_eV": -0.9}, "Si 3p": {"electrons_per_atom": 2.8, "centre_eV": -3.88, "lower_mark_eV": -6.2, "upper_mark_eV": -2.0}}, "states_at_the_fermi_level_per_eV_per_atom": 0.37, "mean_states_per_eV_per_atom_in_ranges_from_the_fermi_level": {"−1.5 to 0 eV": 0.49, "−0.3 to 0 eV": 0.34, "0 to 0.3 eV": 0.45, "0 to 1.5 eV": 0.65}, "shares_at_the_fermi_level_percent": {"Nb 4d": 88, "Si 3p": 7, "the rest": 5}, "states_at_the_fermi_level_per_eV_per_atom_of_its_element": {"Nb 4d": 0.53, "Si 3p": 0.071}}, "structure": {"cell": {"a": 6.586, "c": 11.882}, "sites": [["Nb", "4c", 0, 0, 0], ["Nb", "16l", 0.1664, 0.6664, 0.1487], ["Si", "4a", 0, 0, 0.25], ["Si", "8h", 0.3713, 0.8713, 0]], "relaxed_in": "r²SCAN", "starting_structure": "a measured one from the Crystallography Open Database"}, "ground_state": {"method": "r²SCAN", "program": "our DFT code", "energy_above_hull_meV_per_atom": 0, "magnetic_order": "none"}, "notes_on_the_results": {"notes": ["Within 1.5 eV of the Fermi level the density of states, per eV and atom and averaged over about 0.1 eV, is highest (0.95) at the upper end of that range. Within 1.5 eV of the Fermi level it is lowest (0.21) at −0.50 eV.", "The remaining notes are on the crystal's structure and ground state.", "Learned potentials relaxed some other structures of this formula and put them higher, and DFT didn't calculate them, so one may still be lower."]}, "run_times": {"this_property": ["Our DFT code, r²SCAN single point with density of states (16 atoms, 6×6×6 k-mesh, 12×12×12 k-mesh for the density of states): 51 s on 16 vCPUs (AMD EPYC)."]}}